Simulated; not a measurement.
{"formula": "BaAgZnF6", "space_group": "C2", "property": "Bader charges", "method": {"name": "r²SCAN, with Bader's analysis of the density", "program": "our DFT code", "known_error": "In our tests on over 100 crystals, our DFT code's and VASP's mean charges of an element differed by 0.01 e in the median, and by about 0.3 e at most, in perchlorates, where our DFT code's match a calculation with all the electrons."}, "notes": ["Sites are numbered by element in the order of the structure's list, and are given only where an element's atoms differ by 0.05 e or more.", "A Bader charge is not an oxidation state: in a salt it's usually smaller, and in an alloy it also counts how the atoms share the space.", "Our own script averages the atoms' charges, and gives any maximum of the density on a bond between two like atoms of a non-metal or metalloid to those atoms.", "The remaining notes are on the crystal's structure and ground state.", "r²SCAN can choose the wrong magnetic order, or give one to a crystal that really has none."], "caution": "The crystal's structure or ground state is in some doubt; see the notes after the results.", "structure": {"cell": {"a": 5.8, "b": 9.417, "c": 5.54, "beta": 92.41}, "sites": [["Ag", "2a", 0, 0, 0], ["Ba", "2b", 0, 0.3284, 0.5], ["Zn", "2a", 0, 0.6594, 0], ["F", "4c", 0.134, 0.827, 0.203], ["F", "4c", 0.1505, 0.5286, 0.2335], ["F", "4c", 0.197, 0.1571, 0.1901]], "relaxed_in": "r²SCAN", "starting_structure": "a calculated one from the Alexandria database"}, "values": {"mean_charges_e": {"Ag": 1.25, "Ba": 1.76, "Zn": 1.51, "F": -0.76}, "charges_of_unlike_sites_e": {"F1": -0.73, "F2": -0.8, "F3": -0.74}, "mean_basin_volumes_Å3": {"Ag": 15.7, "Ba": 26.6, "Zn": 8.6, "F": 16.2}}, "ground_state": {"method": "r²SCAN", "program": "our DFT code", "energy_above_hull_meV_per_atom": 60, "magnetic_order": "ferromagnetic", "kind_of_order_is_decided_in_this_method": false}, "notes_on_the_results": {"notes": ["The remaining notes are on the crystal's structure and ground state.", "The magnetic order is undecided, since the lowest states are too close to rank with confidence.", "The gap depends on the order: in r²SCAN and on the same k-points, another state, with opposed spins and no net moment, has a gap that is 0.05 eV wider.", "Without a U, the gap in r²SCAN of a compound with moments on an open d shell can be several times too narrow."]}, "run_times": {"this_property": ["Our DFT code, r²SCAN single point with Bader charges (9 atoms, 256 k-points, spin-polarised): 27 s on 16 vCPUs (AMD EPYC)."]}}